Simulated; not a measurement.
{"formula": "La4Zn3Ge", "space_group": "P4/mmm", "property": "magnetic ground state among collinear orders", "method": {"name": "r²SCAN", "program": "dft", "known_error": "On metals with no moment on V to Ni or in an f shell in our tests, it told rightly whether a magnet has a net moment or is an antiferromagnet in 4 of 7, gave moments to 7 of 18 that have no magnetic order, and made weak magnets' moments several times too large. Its competing phases and elements may have used any of our builds. Put on one zero, their energies agreed within 0.13 meV per atom in nine of ten, but about one magnetic run in fifty ended in another state."}, "structure": {"cell": {"a": 3.841, "c": 14.441}, "sites": [["La", "2g", 0, 0, 0.1251], ["La", "2g", 0, 0, 0.3883], ["Zn", "1c", 0.5, 0.5, 0], ["Zn", "2h", 0.5, 0.5, 0.2485], ["Ge", "1d", 0.5, 0.5, 0.5]], "relaxed_in": "r²SCAN", "starting_structure": "a calculated one from the Alexandria database"}, "values": {"magnetic_order": "none", "kind_of_order_is_decided_in_this_method": true, "net_moment_μB_per_formula_unit": 0.0}, "ground_state": {"method": "r²SCAN", "program": "dft", "energy_above_hull_meV_per_atom": 90}, "notes_on_the_results": {"notes": ["No lower state came from starting with parallel or opposed spins. The first, coarse run had moments, which died in the relaxation."]}}